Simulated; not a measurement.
{"formula": "ZrZn2Ge2", "space_group": "Cmcm", "property": "Bader charges", "method": {"name": "r²SCAN, with Bader's analysis of the density", "program": "our DFT code", "known_error": "In our tests on over 100 crystals, our DFT code's and VASP's mean charges of an element differed by 0.01 e in the median, and by about 0.3 e at most, in perchlorates, where our DFT code's match a calculation with all the electrons."}, "notes": ["Sites are numbered by element in the order of the structure's list, and are given only where an element's atoms differ by 0.05 e or more.", "A Bader charge is not an oxidation state: in a salt it's usually smaller, and in an alloy it also counts how the atoms share the space.", "Our own script averages the atoms' charges, and gives any maximum of the density on a bond between two like atoms of a non-metal or metalloid to those atoms.", "Electrons between the atoms, as in an electride, count as an atom's unless the density has a maximum there."], "values": {"mean_charges_e": {"Zr": 1.47, "Zn": 0.02, "Ge": -0.76}, "charges_of_unlike_sites_e": {"Ge1": -0.94, "Ge2": -0.58}, "mean_basin_volumes_Å3": {"Zr": 14.5, "Zn": 14.1, "Ge": 20.1}}, "structure": {"cell": {"a": 3.806, "b": 22.854, "c": 3.809}, "sites": [["Zr", "4c", 0, 0.1548, 0.25], ["Zn", "4c", 0, 0.5426, 0.25], ["Zn", "4c", 0, 0.9585, 0.25], ["Ge", "4c", 0, 0.3782, 0.25], ["Ge", "4c", 0, 0.7499, 0.25]], "relaxed_in": "r²SCAN", "starting_structure": "a calculated one from the Alexandria database"}, "ground_state": {"method": "r²SCAN", "program": "our DFT code", "energy_above_hull_meV_per_atom": 28, "magnetic_order": "none"}, "run_times": {"this_property": ["Our DFT code, r²SCAN single point with Bader charges (10 atoms, 640 k-points): 46 s on 4 vCPUs (AMD EPYC)."]}}